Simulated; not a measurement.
{"film": "Rh", "face": "Rh(111)", "precursor": "Rh(MeCp)(chd)", "co_reactants": ["H2"], "abbreviations": {"MeCpH": "1-methylcyclopentadiene, C6H8", "MeCp": "methylcyclopentadienyl, C6H7", "chd": "1,3-cyclohexadiene, C6H8", "C6H6": "benzene, C6H6"}, "about": "A calculated cycle of thermal atomic layer deposition (ALD), in growth on one face of the film itself, so it says nothing of nucleation on another material. Its values are calculated, and use a measurement only where they say so. The precursor and the process may never have been tried, and volatility wasn't calculated. * marks an adsorbed species, (g) a gas and (s) a solid. Formulas show which atoms are joined, and no multiple bonds.", "caveat": "In rev-vdW-DF2's tests of this slab with Cl, CO and an adatom, a finer k-mesh than the energies' moved an energy of adsorption by up to 0.01 eV (0.6%), a wider cell (where the site was the same) by 0.04 eV (2.1%), and more held layers by 0.06 eV (3.0%), where the percentages are of those energies' mean size. The clean slab has no moment in rev-vdW-DF2, but r²SCAN+rVV10 has a magnetic state that is 3 meV an atom lower, which isn't used.", "series": ["Thermal ALD on Rh(111) with H2, in which the metal's precursor changes", "Thermal ALD on Rh(111) from Rh(MeCp)(chd), in which the co-reactant changes", "Thermal ALD from Rh(MeCp)(chd) and H2, in which the film or its face changes"], "conditions": "Rh(MeCp)(chd) at 10 Pa for 2 s, then H2 at 100 Pa for 10 s, each followed by 5 s in vacuum.", "method": {"slab": "The slab was cut from the crystal at rev-vdW-DF2's lattice (a = 3.811 Å), and is 6.6 Å thick, with its lowest 50% of atoms held.", "dft": "Plane-wave PAW DFT in our DFT code. Each adsorbed fragment and each step was calculated alone on a slab about 11 to 14 Å wide. Learned potentials proposed poses and paths, and rev-vdW-DF2 gave the structures and the adsorbates' harmonic vibrations. r²SCAN+rVV10, optB88-vdW and RPBE are single points on those. optB88-vdW is close kin to rev-vdW-DF2, so their agreement shows little. RPBE has no dispersion, and can leave a molecule unbound on those structures, which acts as a false barrier to its landing, so its kinetics means little for bulky precursors. r²SCAN+rVV10 would make this slab a magnet, so for states with a moment it ran without spin, and rev-vdW-DF2's change with spin was added. ", "network": "The steps were listed by rule: the loss of each ligand, the scissions of small fragments, chosen transfers of H and of ligands, and the ways to volatile products. A step outside that list may be faster. A metal complex or silane that any of our cycles doses is taken only in the pose in which it lands, even where a step makes it on the face. Some have a form that is lower by 0.2 to about 2 eV, so such a step can be far too slow. A larger ligand breaks down only by the one or two routes that a rough search with the learned potential PET-MAD found easiest, and takes H in one order. That choice matters: for one Ru precursor, adding other cycles' carbon fragments cut the growth 7 to 600 times, and the precursor's own deposition thousands of times.", "rates": "Harmonic transition-state theory, on the adsorbates' own modes less a saddle's lowest, with those under 50 cm⁻¹ raised to that, and ideal gases with their full entropy. There's no tunnelling, and equivalent paths count once. Diffusion and a molecule's landing in its adsorbed state are assumed to have no barrier. An atom joins or leaves a solid, with no barrier, as a bare adatom. On a flat face a lone one usually lies well above the solid, so the last ligand may leave more easily at a real step or island. A metal atom can also do so with one of the face's O, as at a kink, and in a further run with one halogen. Either can give etching, which may or may not be real. Where DFT's layers of a compound film's own elements, or of Al or Zn, gather into islands, atoms also pass straight between those and the solids, which can speed etching as well as growth, though a step's values are a lone adatom's. Other atoms first have to leave theirs.", "simulation": "Our own mean-field rate equations, with 15 sites a nm² and nothing fitted to measurements, ran from the clean face for up to 100 cycles. Residues can go on building up for thousands, so even a growth that isn't marked as still changing may later fall, or stop. By-products never return, one with a metal, Si or B but no C or H leaves no faster than its vapour pressure in that functional allows (where it isn't also a reactant, and the calculated solids and 100 Pa of O2 can make it up; RPBE's is often many powers of ten above the others', and can give false etching), and the face keeps its structure. In a cycle, residues stay on top and block the face, and a solid that their chemical potentials favour is only noted. The precursor was also run by itself, on the steps that all its cycles on this face share, and once more with its metal's carbides, nitrides, oxides and phosphides free to grow and one atomic layer of the film within reach. Any carbon of its own can also become graphite, with no barrier, in a third such run, and in no other. In those three its own O, and its N except on a nitride, are crowded as its other fragments are. No other solid has a surface of its own, so the model can miss the growth of an oxide that ends a real window. The cycles ended sooner only where they repeated exactly, or were very slow to integrate. Any others are marked as still changing if their deposit varied by over 5% plus 0.005 atoms a nm² in the last 30, unless they swing. A swing's mean can depend on the time steps. Bare foreign adatoms that are under 1e-20 a site name no solid, unless the face also holds islands of them, or bare carbon chains.", "crowding": "A fragment's binding weakens as in DFT's layers of it, or of one with the same two or more atoms other than H, and steeply beyond the densest, which a small cell can make too sharp for a large ligand. Any other, and NH3, is raised by the layer's spreading pressure times its van der Waals footprint, and if it's volatile by at most its binding. Any attraction in DFT's layers is left out, unless single atoms gather into islands. A gas with a calculated vapour pressure counts as volatile above 1e-4 Pa, a sharp switch that can itself start or stop the growth. Only this cycle's own layers lend their curves, so another cycle on this face may crowd the same fragment differently. A molecule that may lie on top of the layer takes almost no room, so one that evaporates slowly can pile up past a layer. A metal complex's saddle is raised as its reactants are, and any other by the mean of its two sides. There are no hydrogen bonds between unlike species, so NH3 and H2O are hindered too much. In 5678 of our rev-vdW-DF2 calculations of a fragment or a saddle in a layer of another, made after this rule was chosen, the mean rise was 0.52 eV, and 0.80 eV by this rule, whose mean error was 0.50 eV (77% of the rises' mean size). 40% of those layers were of O, CO, Cl or F, and 75% on pure metals. A full layer can jam, since a step's products need their whole size in it, which can give a false lack of growth. Growth can be very sensitive to those sizes: making one residue 7% smaller cut one cycle's a hundredfold, and giving fragments that differ only in H their own sizes, in place of one, moved some onsets by over 200 K, in several functionals alike. The model also assumes that H crowds only H, that bare metal atoms crowd only each other, that a co-reactant's own O, N, halogen, Si, B, Al or Zn species crowd only each other (but for O beside a halide or oxide precursor), and that all the rest crowd each other. In DFT's layers those groups do crowd each other. The assumption stands in for a real layer's defects and for reactions on top of it, so the groups' amounts can add up to more than a real face holds. One further run has a single group. Where a layer was calculated in two cells, and its lone fragment binds more strongly in the wider one than in the narrower, that gain is left out, as is any smaller repulsion."}, "checks_against_measurements": ["This model missed our pass mark against published processes (70% of each outcome right, and temperatures within 50 K, better than guessing their median and 75% in order). So did an earlier version, whose cases guided its changes. It ran at its own doses, on flat faces, and is fitted to no case, but wasn't built blind to any. Growth counted, self-limited or not, at any temperature that the paper tried, unless one foreign solid stayed favoured. The figures are rev-vdW-DF2's. Its new cases are too few for a pass. Of 6 processes that grew the metal, it grew it in 3, but all of those are just old cases with one more dose. In 6 that grew an oxide or a nitride, it grew no metal, but nothing else either. For 7 precursors, its temperatures of decomposition were a mean 219 K from the published ones (42% of the absolute temperature; +162 K with its sign), or 120 K (23%; +40 K) if their carbon can become graphite, against 85 K for guessing their median. Many of the published ones are only upper bounds, and one is disputed. On the old cases, which are no test of the changes, it grew the metal in 19 of the 24 that did (RPBE in 4, and rev-vdW-DF2 in 2 if every adsorbate crowds every other), and wrongly in 3 of the 11 that didn't. It was off by 78 K (16%; +58 K) in 18 lowest reported temperatures of growth, against 47 K for guessing, and by 267 K (50%; +255 K) in 8 of decomposition, or 126 K (24%; +37 K) with graphite, against 86 K. Temperatures outside 50 to 650 °C count as those ends, and without graphite 9 of the 15 precursors didn't decompose below 650 °C. Most of the processes that grew the metal burn the ligands of Ru, Rh or Ir, and none confirms the model's growth from a chloride, or of a silicide or an aluminide.", "Against the tabulated enthalpies of 26 whole reactions of 12 precursors (halides, carbonyls and RuO₄), for each molecule of precursor, the mean absolute error was 1.57 eV (47% of the mean size) in rev-vdW-DF2, 1.59 (47%) in r²SCAN+rVV10, 1.94 (57%) in optB88-vdW and 1.76 (52%) in RPBE. Every one was too far uphill in every method, so the methods' spread doesn't show this error. VASP repeated three of them in all but RPBE, and was a further 0.05 to 0.36 eV uphill (2% to 13% of the error). In rev-vdW-DF2, 93 differences between them of over 0.3 eV (5.1 on average) were 15% off, and 95% had the right sign. So rev-vdW-DF2 missed our pass mark (0.5 eV and 15%). For 3 that burn two precursors' ligands, the mean absolute error was 5.53 eV (8.9% of the mean size) in rev-vdW-DF2, 4.46 (7.1%) in r²SCAN+rVV10, 5.67 (9.1%) in optB88-vdW and 4.88 (7.8%) in RPBE. So rev-vdW-DF2 missed our pass mark (the same).", "Against 15 barriers of small molecules on Ru, Rh, Ir and NiAl, derived from measurements (three are those of functionals that match molecular beams, one of them RPBE), the mean absolute error was 0.41 eV (46% of the mean size) in rev-vdW-DF2, 0.50 (55%) in r²SCAN+rVV10, 0.35 (39%) in optB88-vdW and 0.16 (18%) in RPBE. On average rev-vdW-DF2 put the 7 from the gas 0.56 eV (77%) too low, the 5 splittings on the surface 0.29 eV (31%) too low and the 3 recombinations 0.28 eV (22%) too high. In rev-vdW-DF2, 29 differences between them of over 0.2 eV (0.87 on average) were 58% off, and 86% had the right sign. So rev-vdW-DF2 missed our pass mark (0.2 eV and 25%, with differences under 50% off and 85% right in sign). RPBE met it. Trends between faces are barely tested. No measured case had a halogen, a precursor or a large ligand, or was on Mo or a silicide.", "Against 9 binding energies of H, O and small molecules on Ru, Rh and Ir, derived from measurements, the mean absolute error was 0.33 eV (29% of the mean size) in rev-vdW-DF2, 0.49 (43%) in r²SCAN+rVV10, 0.33 (29%) in optB88-vdW and 0.29 (25%) in RPBE. In rev-vdW-DF2, all of them were too strong. RPBE's error is mostly that of NH₃ and two alkanes, which it binds too weakly or not at all. In rev-vdW-DF2, 7 differences between them of over 0.2 eV (0.61 on average) were 25% off, and 100% had the right sign. So rev-vdW-DF2 missed our pass mark (0.2 eV and 25%, with differences under 50% off and 85% right in sign). Trends between faces are barely tested. No measured case had a halogen, a precursor or a large ligand, or was on Mo or a compound."], "this_network": {"fragments": 67, "steps": {"with a saddle": 84, "with no saddle on their lowest proposed path": 1, "with an estimated top": 1}, "layers": 8}, "how_steps_are_given": "Each functional's list is the reaction energy and the barrier (electronic, in eV), and log10 of the rate constant per second at 200, 300 and 400 °C. All are for the bare face, and count from reactants that lie apart, so crowding changes them. A rate is the constant times each reactant's coverage, and a landing's is for one site at its dose's pressure. The bonds and the prefactor are rev-vdW-DF2's, and the prefactor goes with the electronic barrier at 300 °C. The lists of fastest steps rank only scissions, chosen transfers and desorption, and not additions or most other reverse steps, which may be faster.", "cycle": {"simulation": "rev-vdW-DF2's at 400 °C", "outcome": "self-limited growth", "its last cycle's balance for each Rh atom, to two figures, without traces but with side reactions, which an endless supply of gas can make huge": "Rh(MeCp)(chd)(g) + 13 H2(g) → Rh(s) + 0.36 C6H6(g) + 0.25 C2H4(g) + 9.3 CH4(g)", "route": "One closed route along that cycle's net flows, for one unit of Rh. Others run beside it, so its net reaction needn't be the balance.", "net": {"reaction": "Rh(MeCp)(chd)(g) + 33/2 H2(g) → Rh(s) + 12 CH4(g)", "electronic energy, and free energy at 200, 300 and 400 °C with each gas at 1 bar, in eV": {"rev-vdW-DF2": [-13.08, -8.25, -7.75, -7.19], "r²SCAN+rVV10": [-14.68, -9.85, -9.35, -8.79], "optB88-vdW": [-13.1, -8.27, -7.77, -7.21], "RPBE": [-14.59, -9.76, -9.26, -8.71]}, "agreement": "The functionals agree on the sign at 300 °C, where they differ by up to 1.60 eV, or 19% of its mean size.", "by_other_methods": {"about": "Enthalpy at 298 K, partly from measurement. The gases and the solid's free atoms are in each method, in Gaussians, with rev-vdW-DF2's vibrations. The atoms condense by their elements' measured enthalpies of sublimation (CRC Handbook, 2000), and a compound forms from its elements in rev-vdW-DF2. It has no spin–orbit coupling, whose lowering of a heavy atom would put deposition further downhill. No rate or simulation uses it. Against the tabulated enthalpies of 12 reductions of gaseous halides and oxides by H₂, the mean absolute error was 0.46 eV (20% of the mean size) in ωB97M-V, 0.55 (23%) in ωB97M(2) and 0.35 (15%) in CCSD(T). So ωB97M-V missed our pass mark (0.5 eV and 15%). On the 26 reactions by which the slabs' methods were checked, the mean absolute error was 0.72 eV (21% of the mean size) in ωB97M-V, 0.85 (25%) in ωB97M(2) and 0.32 (9.4%) in CCSD(T). On the 3 that burn ligands, the mean absolute error was 1.68 eV (2.7% of the mean size) in ωB97M-V, 1.68 (2.7%) in ωB97M(2) and 0.32 (2.1%) in CCSD(T) (on the 1 that gave a value). No scored case had Rh or Ir.", "enthalpy_at_25_°C_eV": {"CCSD(T)": -11.52, "ωB97M-V": -12.43, "ωB97M(2)": -11.65}}}, "doses": [{"dose": "Rh(MeCp)(chd)", "sum": "Rh(MeCp)(chd)(g) → Rh(s) + CCHCHCHC* + 7/4 CCHCHC* + 17/4 H2(g)", "steps": [{"step": "Rh(MeCp)(chd)(g) → Rh(MeCp)(chd)*", "rev-vdW-DF2": [-1.35, 0.0, 3.7, 3.7, 3.6], "r²SCAN+rVV10": [-1.73, 0.0, 3.7, 3.7, 3.6], "optB88-vdW": [-1.36, 0.0, 3.7, 3.7, 3.6], "RPBE": [0.51, 0.51, -6.1, -5.1, -4.3]}, {"step": "Rh(MeCp)(chd)* → Rh(cyclo[C(CH2)CHCHCHCH])(chd)* + H*", "rev-vdW-DF2": [-2.24, 0.35, 10.3, 10.7, 11.1], "r²SCAN+rVV10": [-2.54, 0.31, 10.7, 11.1, 11.4], "optB88-vdW": [-2.16, 0.45, 9.2, 9.9, 10.3], "RPBE": [-1.04, 0.53, 8.4, 9.1, 9.7], "bonds_at_the_saddle": "C–H 1.43 Å", "log10_prefactor": 13.8}, {"step": "Rh(cyclo[C(CH2)CHCHCHCH])(chd)* → Rh(chd)* + cyclo[C(CH2)CHCHCHCH]*", "note": "Its lowest proposed path had no saddle. Any further barrier is the height of a pose on that path over the lowest one.", "rev-vdW-DF2": [-0.29, 0.21, 10.7, 11.1, 11.3], "r²SCAN+rVV10": [-0.23, 0.2, 10.8, 11.1, 11.4], "optB88-vdW": [-0.29, 0.21, 10.7, 11.1, 11.3], "RPBE": [-0.85, 0.18, 11.0, 11.3, 11.6], "log10_prefactor": 12.9}, {"step": "Rh(chd)* → Rh(cyclo[CH2CHCHCHCHCH])* + H*", "rev-vdW-DF2": [-0.45, 0.58, 6.8, 7.7, 8.3], "r²SCAN+rVV10": [-0.64, 0.51, 7.5, 8.3, 8.8], "optB88-vdW": [-0.33, 0.63, 6.2, 7.2, 7.9], "RPBE": [0.3, 1.04, 1.8, 3.5, 4.8], "bonds_at_the_saddle": "C–H 1.18 Å", "log10_prefactor": 12.7}, {"step": "Rh(cyclo[CH2CHCHCHCHCH])* → Rh* + cyclo[CH2CHCHCHCHCH]*", "note": "Its top is the highest of several saddles.", "rev-vdW-DF2": [-0.04, 0.8, 4.4, 5.8, 6.9], "r²SCAN+rVV10": [-0.05, 0.88, 3.5, 5.1, 6.2], "optB88-vdW": [-0.01, 0.79, 4.4, 5.9, 6.9], "RPBE": [0.1, 0.73, 5.1, 6.4, 7.3], "bonds_at_the_saddle": "Rh–C 2.10 Å", "log10_prefactor": 12.8}, {"step": "cyclo[CH2CHCHCHCHCH]* → C6H6* + H*", "rev-vdW-DF2": [-0.6, 0.34, 10.4, 10.8, 11.2], "r²SCAN+rVV10": [-0.66, 0.33, 10.4, 10.9, 11.2], "optB88-vdW": [-0.53, 0.43, 9.5, 10.1, 10.5], "RPBE": [-0.47, 0.44, 9.3, 10.0, 10.4], "bonds_at_the_saddle": "C–H 1.51 Å", "log10_prefactor": 13.8}, {"step": "cyclo[C(CH2)CHCHCHCH]* → cyclo[C(CH)CHCHCHCH]* + H*", "rev-vdW-DF2": [0.47, 0.96, 4.2, 5.7, 6.8], "r²SCAN+rVV10": [0.44, 0.96, 4.2, 5.7, 6.8], "optB88-vdW": [0.59, 1.08, 2.9, 4.7, 5.9], "RPBE": [0.59, 1.08, 2.9, 4.7, 5.9], "bonds_at_the_saddle": "C–H 1.65 Å", "log10_prefactor": 14.2}, {"step": "C6H6* → cyclo[CCHCHCHCHCH]* + H*", "rev-vdW-DF2": [0.63, 1.13, 3.0, 4.9, 6.2], "r²SCAN+rVV10": [0.56, 1.11, 3.2, 5.1, 6.4], "optB88-vdW": [0.72, 1.22, 2.1, 4.1, 5.5], "RPBE": [0.7, 1.21, 2.2, 4.2, 5.6], "bonds_at_the_saddle": "C–H 1.72 Å", "log10_prefactor": 14.8}, {"step": "cyclo[C(CH)CHCHCHCH]* → cyclo[C(C)CHCHCHCH]* + H*", "rev-vdW-DF2": [-0.03, 0.57, 8.2, 9.1, 9.7], "r²SCAN+rVV10": [-0.13, 0.51, 8.8, 9.6, 10.1], "optB88-vdW": [0.06, 0.65, 7.3, 8.4, 9.1], "RPBE": [0.05, 0.63, 7.5, 8.5, 9.2], "bonds_at_the_saddle": "C–H 1.58 Å", "log10_prefactor": 14.1}, {"step": "cyclo[CCHCHCHCHCH]* → cyclo[CCCHCHCHCH]* + H*", "rev-vdW-DF2": [0.38, 1.03, 4.0, 5.8, 7.1], "r²SCAN+rVV10": [0.47, 1.14, 2.8, 4.8, 6.2], "optB88-vdW": [0.28, 0.94, 5.0, 6.6, 7.8], "RPBE": [-0.12, 0.56, 9.0, 9.9, 10.6], "bonds_at_the_saddle": "C–H 1.47 Å", "log10_prefactor": 14.8}, {"step": "cyclo[CCCHCHCHCH]* → CCHCHCHCHC*", "rev-vdW-DF2": [-0.56, 0.77, 5.6, 6.9, 7.9], "r²SCAN+rVV10": [-0.77, 0.78, 5.4, 6.8, 7.8], "optB88-vdW": [-0.36, 0.84, 4.8, 6.3, 7.3], "RPBE": [-0.05, 0.8, 5.2, 6.6, 7.6], "bonds_at_the_saddle": "C–C 1.95 Å", "log10_prefactor": 13.7}, {"step": "cyclo[C(C)CHCHCHCH]* → cyclo[C(C)CCHCHCH]* + H*", "rev-vdW-DF2": [0.6, 1.14, 3.0, 4.9, 6.2], "r²SCAN+rVV10": [0.61, 1.19, 2.4, 4.4, 5.8], "optB88-vdW": [0.59, 1.13, 3.1, 5.0, 6.3], "RPBE": [0.45, 1.01, 4.3, 6.0, 7.2], "bonds_at_the_saddle": "C–H 1.63 Å", "log10_prefactor": 14.9}, {"step": "cyclo[C(C)CCHCHCH]* → CCHCHCHCC*", "rev-vdW-DF2": [-0.41, 0.73, 6.2, 7.6, 8.5], "r²SCAN+rVV10": [-0.42, 0.79, 5.5, 7.0, 8.0], "optB88-vdW": [-0.47, 0.71, 6.4, 7.7, 8.6], "RPBE": [-0.63, 0.57, 7.9, 9.0, 9.7], "bonds_at_the_saddle": "C–C 1.94 Å", "log10_prefactor": 13.9}, {"step": "CCHCHCHCHC* → CCHCHCCHC* + H*", "rev-vdW-DF2": [0.15, 0.88, 6.1, 7.5, 8.4], "r²SCAN+rVV10": [0.08, 0.96, 5.3, 6.8, 7.8], "optB88-vdW": [0.28, 0.93, 5.6, 7.1, 8.1], "RPBE": [0.29, 0.82, 6.7, 8.0, 8.9], "bonds_at_the_saddle": "C–H 1.54 Å", "log10_prefactor": 15.2}, {"step": "CCHCHCCHC* → CHCCHCHC* + C*", "times": "1/4", "rev-vdW-DF2": [0.24, 1.34, -0.4, 2.0, 3.8], "r²SCAN+rVV10": [0.23, 1.43, -1.3, 1.3, 3.1], "optB88-vdW": [0.16, 1.23, 0.8, 3.0, 4.6], "RPBE": [0.08, 1.16, 1.5, 3.6, 5.1], "bonds_at_the_saddle": "C–C 2.15 Å", "log10_prefactor": 13.8}, {"step": "CCHCHCCHC* → CCHCHC* + CHC*", "times": "3/4", "rev-vdW-DF2": [0.28, 1.46, -1.2, 1.5, 3.3], "r²SCAN+rVV10": [0.19, 1.47, -1.3, 1.4, 3.2], "optB88-vdW": [0.33, 1.51, -1.7, 1.0, 2.9], "RPBE": [0.28, 1.5, -1.6, 1.1, 3.0], "bonds_at_the_saddle": "C–C 1.95 Å", "log10_prefactor": 14.3}, {"step": "CCHCHCHCC* → CCHCHCHC* + C*", "rev-vdW-DF2": [-0.44, 0.83, 4.7, 6.1, 7.1], "r²SCAN+rVV10": [-0.67, 0.8, 4.9, 6.3, 7.3], "optB88-vdW": [-0.29, 0.92, 3.7, 5.3, 6.4], "RPBE": [-0.06, 0.98, 3.0, 4.7, 6.0], "bonds_at_the_saddle": "C–C 1.97 Å", "log10_prefactor": 13.4}, {"step": "CHCCHCHC* → CCHCHC* + CH*", "times": "1/4", "rev-vdW-DF2": [-0.42, 0.83, 4.2, 5.6, 6.7], "r²SCAN+rVV10": [-0.61, 0.8, 4.5, 5.9, 6.9], "optB88-vdW": [-0.27, 0.89, 3.6, 5.1, 6.3], "RPBE": [-0.22, 0.88, 3.6, 5.2, 6.3], "bonds_at_the_saddle": "C–C 2.35 Å", "log10_prefactor": 13.0}, {"step": "C* + H* → CH*", "times": "1/2", "rev-vdW-DF2": [-0.28, 0.74, 5.5, 6.9, 7.8], "r²SCAN+rVV10": [-0.17, 0.82, 4.7, 6.2, 7.3], "optB88-vdW": [-0.35, 0.74, 5.5, 6.9, 7.9], "RPBE": [-0.37, 0.73, 5.6, 7.0, 8.0], "bonds_at_the_saddle": "C–H 1.61 Å", "log10_prefactor": 13.4}, {"step": "CHC* + CH* → CHCHC*", "times": "3/4", "rev-vdW-DF2": [0.07, 1.21, 0.1, 2.3, 3.9], "r²SCAN+rVV10": [0.16, 1.35, -1.4, 1.2, 2.9], "optB88-vdW": [0.0, 1.17, 0.5, 2.7, 4.2], "RPBE": [0.01, 1.19, 0.3, 2.5, 4.1], "bonds_at_the_saddle": "C–C 2.00 Å", "log10_prefactor": 13.0}, {"step": "CHCHC* + C* → CCHCHC*", "times": "3/4", "rev-vdW-DF2": [-0.54, 0.99, 2.3, 4.2, 5.5], "r²SCAN+rVV10": [-0.39, 1.15, 0.7, 2.8, 4.3], "optB88-vdW": [-0.56, 1.0, 2.2, 4.1, 5.4], "RPBE": [-0.59, 0.99, 2.4, 4.2, 5.5], "bonds_at_the_saddle": "C–C 2.08 Å", "log10_prefactor": 12.9}, {"step": "2 H* → H2*, with no saddle by assumption", "times": "17/4", "note": "Many starts of H2* fell apart as they relaxed on the learned potential PET-MAD, so the simulation lets it split and rejoin with no saddle, beside any path that has one. DFT didn't test that.", "reaction_energy_eV": {"rev-vdW-DF2": 0.57, "r²SCAN+rVV10": 0.62, "optB88-vdW": 0.53, "RPBE": 0.53}}, {"step": "H2* → H2(g)", "times": "17/4", "rev-vdW-DF2": [0.47, 0.47, 9.4, 10.2, 10.7], "r²SCAN+rVV10": [0.65, 0.65, 7.4, 8.6, 9.3], "optB88-vdW": [0.39, 0.39, 10.3, 10.9, 11.3], "RPBE": [0.22, 0.22, 12.0, 12.3, 12.6], "log10_prefactor": 14.3}, {"step": "Rh* → Rh(s)", "reaction_energy_eV": {"rev-vdW-DF2": -1.55, "r²SCAN+rVV10": -1.62, "optB88-vdW": -1.47, "RPBE": -1.36}}]}, {"dose": "H2", "sum": "CCHCHCHC* + 7/4 CCHCHC* + 83/4 H2(g) → 12 CH4(g)", "steps": [{"step": "CCHCHCHC* → CHCHCHC* + C*", "rev-vdW-DF2": [0.58, 1.68, -4.7, -1.6, 0.5], "r²SCAN+rVV10": [0.44, 1.68, -4.7, -1.7, 0.5], "optB88-vdW": [0.71, 1.69, -4.8, -1.8, 0.4], "RPBE": [0.76, 1.72, -5.2, -2.0, 0.2], "bonds_at_the_saddle": "C–C 2.31 Å", "log10_prefactor": 13.1}, {"step": "H2(g) → H2*", "times": "83/4", "rev-vdW-DF2": [-0.47, 0.0, 5.8, 5.7, 5.7], "r²SCAN+rVV10": [-0.65, 0.0, 5.8, 5.7, 5.7], "optB88-vdW": [-0.39, 0.0, 5.8, 5.7, 5.7], "RPBE": [-0.22, 0.0, 5.8, 5.7, 5.7]}, {"step": "H2* → 2 H*", "times": "83/4", "rev-vdW-DF2": [-0.57, 0.02, 13.0, 13.1, 13.1], "r²SCAN+rVV10": [-0.62, 0.01, 13.0, 13.1, 13.1], "optB88-vdW": [-0.53, 0.04, 13.0, 13.1, 13.1], "RPBE": [-0.53, 0.03, 13.0, 13.1, 13.1], "bonds_at_the_saddle": "H–H 1.17 Å", "log10_prefactor": 13.3}, {"step": "CCHCHC* + H* → CHCHCHC*", "times": "7/4", "rev-vdW-DF2": [0.25, 0.58, 7.1, 8.2, 9.0], "r²SCAN+rVV10": [0.31, 0.62, 6.7, 7.8, 8.7], "optB88-vdW": [0.21, 0.58, 7.0, 8.1, 8.9], "RPBE": [0.23, 0.59, 7.0, 8.1, 8.9], "bonds_at_the_saddle": "C–H 1.57 Å", "log10_prefactor": 13.3}, {"step": "CHCHCHC* → CHCHC* + CH*", "times": "11/4", "rev-vdW-DF2": [0.0, 0.92, 3.6, 5.3, 6.4], "r²SCAN+rVV10": [-0.09, 0.96, 3.2, 4.9, 6.1], "optB88-vdW": [0.0, 0.94, 3.4, 5.1, 6.3], "RPBE": [-0.01, 0.94, 3.5, 5.1, 6.3], "bonds_at_the_saddle": "C–C 1.94 Å", "log10_prefactor": 13.4}, {"step": "CHCHC* → CHC* + CH*", "times": "11/4", "rev-vdW-DF2": [-0.07, 1.14, 2.0, 4.1, 5.5], "r²SCAN+rVV10": [-0.16, 1.19, 1.5, 3.6, 5.1], "optB88-vdW": [0.0, 1.17, 1.7, 3.8, 5.2], "RPBE": [-0.01, 1.18, 1.6, 3.7, 5.2], "bonds_at_the_saddle": "C–C 2.00 Å", "log10_prefactor": 14.1}, {"step": "CHC* + H* → C2H2*", "times": "11/4", "rev-vdW-DF2": [-0.27, 0.7, 6.0, 7.3, 8.3], "r²SCAN+rVV10": [-0.17, 0.75, 5.4, 6.8, 7.8], "optB88-vdW": [-0.4, 0.7, 6.0, 7.3, 8.3], "RPBE": [-0.39, 0.7, 6.0, 7.3, 8.2], "bonds_at_the_saddle": "C–H 1.61 Å", "log10_prefactor": 13.5}, {"step": "C2H2* → 2 CH*", "times": "11/4", "rev-vdW-DF2": [-0.46, 0.68, 6.0, 7.1, 8.0], "r²SCAN+rVV10": [-0.57, 0.65, 6.3, 7.4, 8.2], "optB88-vdW": [-0.4, 0.73, 5.4, 6.7, 7.6], "RPBE": [-0.4, 0.72, 5.5, 6.8, 7.7], "bonds_at_the_saddle": "C–C 2.31 Å", "log10_prefactor": 13.1}, {"step": "C* + H* → CH*", "values": "as above"}, {"step": "CH* + H* → CH2*", "times": "12", "rev-vdW-DF2": [0.59, 0.64, 6.3, 7.5, 8.4], "r²SCAN+rVV10": [0.65, 0.69, 5.7, 7.1, 8.0], "optB88-vdW": [0.56, 0.64, 6.3, 7.6, 8.4], "RPBE": [0.55, 0.62, 6.6, 7.8, 8.6], "bonds_at_the_saddle": "C–H 1.44 Å", "log10_prefactor": 13.2}, {"step": "CH2* + H* → CH3*", "times": "12", "rev-vdW-DF2": [0.18, 0.59, 6.7, 7.9, 8.7], "r²SCAN+rVV10": [0.23, 0.64, 6.1, 7.4, 8.3], "optB88-vdW": [0.12, 0.58, 6.8, 7.9, 8.8], "RPBE": [0.14, 0.58, 6.8, 7.9, 8.8], "bonds_at_the_saddle": "C–H 1.58 Å", "log10_prefactor": 13.1}, {"step": "CH3* + H* → CH4*", "times": "12", "rev-vdW-DF2": [0.05, 0.67, 6.7, 8.0, 9.0], "r²SCAN+rVV10": [0.22, 0.79, 5.3, 6.9, 8.1], "optB88-vdW": [-0.15, 0.57, 7.7, 8.9, 9.8], "RPBE": [-0.47, 0.44, 9.0, 10.0, 10.7], "bonds_at_the_saddle": "C–H 1.55 Å", "log10_prefactor": 13.9}, {"step": "CH4* → CH4(g)", "times": "12", "rev-vdW-DF2": [0.14, 0.14, 11.2, 11.3, 11.3], "r²SCAN+rVV10": [0.21, 0.21, 10.6, 10.8, 10.9], "optB88-vdW": [0.19, 0.19, 10.8, 10.9, 11.0], "RPBE": [-0.11, 0.0, 13.0, 13.1, 13.1], "log10_prefactor": 12.6}]}]}, "competing_reactions": {"fastest_steps_of_each_reactant_and_ligand": {"Rh(MeCp)(chd)*": [{"step": "Rh(MeCp)(chd)* → Rh(cyclo[C(CH2)CHCHCHCH])(chd)* + H*", "values": "as above"}, {"step": "Rh(MeCp)(chd)* → Rh(chd)* + (MeCp)*", "note": "Its top isn't a converged saddle, but is held where a learned potential's was.", "rev-vdW-DF2": [-2.11, 0.34, 8.5, 9.1, 9.5], "r²SCAN+rVV10": [-2.26, 0.36, 8.3, 8.9, 9.4], "optB88-vdW": [-2.11, 0.34, 8.5, 9.1, 9.6], "RPBE": [-1.68, 0.43, 7.6, 8.4, 8.9], "log10_prefactor": 12.1}, {"step": "Rh(MeCp)(chd)* → Rh(cyclo[CH2CHCHCHCHCH])(MeCp)* + H*", "rev-vdW-DF2": [-2.38, 0.72, 6.3, 7.4, 8.2], "r²SCAN+rVV10": [-2.69, 0.77, 5.7, 7.0, 7.8], "optB88-vdW": [-2.24, 0.74, 6.1, 7.3, 8.1], "RPBE": [-0.91, 0.61, 7.5, 8.4, 9.1], "bonds_at_the_saddle": "C–H 1.48 Å", "log10_prefactor": 13.8}, {"step": "Rh(MeCp)(chd)* → Rh(MeCp)(chd)(g)", "rev-vdW-DF2": [1.35, 1.35, 3.0, 5.4, 7.1], "r²SCAN+rVV10": [1.73, 1.73, -1.1, 2.1, 4.3], "optB88-vdW": [1.36, 1.36, 2.8, 5.3, 7.0], "RPBE": [-0.51, 0.0, 13.0, 13.1, 13.1], "log10_prefactor": 17.3}], "H2*": [{"step": "H2* → 2 H*", "values": "as above"}, {"step": "H2* → H2(g)", "values": "as above"}], "(MeCp)*": [{"step": "(MeCp)* → cyclo[C(CH2)CHCHCHCH]* + H*", "rev-vdW-DF2": [-0.42, 0.38, 10.3, 10.8, 11.2], "r²SCAN+rVV10": [-0.51, 0.34, 10.8, 11.2, 11.5], "optB88-vdW": [-0.34, 0.47, 9.3, 10.0, 10.5], "RPBE": [-0.21, 0.56, 8.4, 9.3, 9.8], "bonds_at_the_saddle": "C–H 1.42 Å", "log10_prefactor": 14.1}], "chd*": [{"step": "chd* → cyclo[CH2CHCHCHCHCH]* + H*", "rev-vdW-DF2": [-0.62, 0.29, 10.2, 10.7, 11.1], "r²SCAN+rVV10": [-0.73, 0.28, 10.3, 10.8, 11.1], "optB88-vdW": [-0.52, 0.32, 9.9, 10.4, 10.8], "RPBE": [-0.45, 0.31, 10.0, 10.5, 10.9], "bonds_at_the_saddle": "C–H 1.14 Å", "log10_prefactor": 13.3}, {"step": "chd* → chd(g)", "rev-vdW-DF2": [2.4, 2.4, -7.2, -2.7, 0.4], "r²SCAN+rVV10": [2.81, 2.81, -11.5, -6.3, -2.7], "optB88-vdW": [2.3, 2.3, -6.1, -1.9, 1.1], "RPBE": [0.7, 0.7, 11.0, 12.2, 13.1], "log10_prefactor": 18.4}]}, "the_precursor_alone": {"about": "One dose and purge of the precursor on the clean face at 400 °C, in rev-vdW-DF2's simulation.", "gases_given_off_less_taken_up_per_nm2": {"H2(g)": 6.8, "Rh(MeCp)(chd)(g)": -1.7, "C6H6(g)": 0.38, "chd(g)": 0.0058}, "left_on_each_nm2": {"CCHCHC*": 2.4, "CCHCHCHC*": 1.7}, "one_of_its_routes": "Rh(MeCp)(chd)(g) → Rh(s) + C6H6(g) + CCHCHCHC* + 1/4 CCHCHC* + 11/4 H2(g)", "steps": [{"step": "Rh(MeCp)(chd)(g) → Rh(MeCp)(chd)*", "values": "as above"}, {"step": "Rh(MeCp)(chd)* → Rh(cyclo[C(CH2)CHCHCHCH])(chd)* + H*", "values": "as above"}, {"step": "Rh(cyclo[C(CH2)CHCHCHCH])(chd)* → Rh(chd)* + cyclo[C(CH2)CHCHCHCH]*", "values": "as above"}, {"step": "Rh(chd)* → Rh(cyclo[CH2CHCHCHCHCH])* + H*", "values": "as above"}, {"step": "Rh(cyclo[CH2CHCHCHCHCH])* → Rh* + cyclo[CH2CHCHCHCHCH]*", "values": "as above"}, {"step": "cyclo[CH2CHCHCHCHCH]* → C6H6* + H*", "values": "as above"}, {"step": "cyclo[C(CH2)CHCHCHCH]* → cyclo[C(CH)CHCHCHCH]* + H*", "values": "as above"}, {"step": "C6H6* → C6H6(g)", "rev-vdW-DF2": [2.39, 2.39, -7.8, -3.4, -0.4], "r²SCAN+rVV10": [2.81, 2.81, -12.3, -7.1, -3.5], "optB88-vdW": [2.21, 2.21, -5.9, -1.8, 1.0], "RPBE": [0.61, 0.61, 11.1, 12.2, 13.0], "log10_prefactor": 17.6}, {"step": "cyclo[C(CH)CHCHCHCH]* → cyclo[C(C)CHCHCHCH]* + H*", "values": "as above"}, {"step": "cyclo[C(C)CHCHCHCH]* → cyclo[C(C)CCHCHCH]* + H*", "values": "as above"}, {"step": "cyclo[C(C)CCHCHCH]* → CCHCHCHCC*", "values": "as above"}, {"step": "CCHCHCHCC* → CCHCHCHC* + C*", "values": "as above"}, {"step": "C* + H* → CH*", "times": "1/2", "values": "as above"}, {"step": "CH* + C* → CHC*", "times": "1/4", "rev-vdW-DF2": [0.45, 1.33, -1.1, 1.3, 3.1], "r²SCAN+rVV10": [0.57, 1.42, -2.1, 0.5, 2.4], "optB88-vdW": [0.45, 1.31, -1.0, 1.5, 3.2], "RPBE": [0.42, 1.3, -0.8, 1.6, 3.3], "bonds_at_the_saddle": "C–C 2.29 Å", "log10_prefactor": 13.0}, {"step": "CHC* + CH* → CHCHC*", "times": "1/4", "values": "as above"}, {"step": "CHCHC* + C* → CCHCHC*", "times": "1/4", "values": "as above"}, {"step": "2 H* → H2*, with no saddle by assumption", "times": "11/4", "values": "as above"}, {"step": "H2* → H2(g)", "times": "11/4", "values": "as above"}, {"step": "Rh* → Rh(s)", "values": "as above"}]}, "by_thermodynamics": {"about": "Each reactant's most favourable overall reaction by itself or with the film, whatever its rate, among the calculated solids and this network's gases, by rev-vdW-DF2's free energy at 300 °C.", "Rh(MeCp)(chd)": {"reaction": "Rh(MeCp)(chd)(g) → Rh(s) + 33/4 C(s) + 15/4 CH4(g)", "electronic energy, and free energy at 200, 300 and 400 °C with each gas at 1 bar, in eV": {"rev-vdW-DF2": [-4.95, -6.7, -7.03, -7.34], "r²SCAN+rVV10": [-5.11, -6.86, -7.19, -7.49], "optB88-vdW": [-5.15, -6.9, -7.22, -7.53], "RPBE": [-4.02, -5.77, -6.1, -6.41]}, "agreement": "The functionals agree on the sign at 300 °C, where they differ by up to 1.12 eV, or 16% of its mean size."}, "H2": "none"}, "decomposition_in_the_gas": {"method": "Single points in Gaussian bases in our DFT code, on PBE0-D3(BJ) structures, for the single steps that a search with the learned potential OrbMol-v2 found likeliest. Saddles have transition-state theory's rates, and bonds that break without one a ceiling, from rejoining at every collision. The rates are for 10 Pa of the vapour in 100 Pa of N2, and are forward ones alone, so less is lost where the products rejoin. Surfaces, chains and routes of several steps aren't counted, and can be far faster. Against 5 measured rates of silanes' and aluminium alkyls' eliminations at high pressure, the rates were off by a mean factor of 18.1 in ωB97M-V, 19.8 in PBE0-D3(BJ) and 86.0 in r²SCAN-D4. As free-energy barriers, in ωB97M-V, 8 differences between them of over 0.2 eV (0.68 on average) were 29% off, and 100% had the right sign. So ωB97M-V missed our pass mark (tenfold, with differences under 50% off and 85% right in sign). No transition metal's rate was checked, nor the slowing at low pressure. These rates aren't in the simulation.", "Rh(MeCp)(chd)": {"fastest_at_400_°C": "Rh(MeCp)(chd) → Rh(MeCp) + chd", "doubts": ["A cyclic diene can pass its hydrogens to the metal and on to another ligand, or lose them as H2, in several steps, which the total lacks.", "Some of these results are doubtful; see the notes after them."], "log10 of a ceiling on the calculated channels' forward rate per second at 200, 300 and 400 °C": {"ωB97M-V": [-13.5, -7.5, -3.3], "PBE0-D3(BJ)": [-15.7, -9.3, -4.8], "r²SCAN-D4": [-18.0, -11.2, -6.4], "ωB97M(2)": [-20.7, -13.4, -8.3], "CCSD(T)": [-19.2, -12.2, -7.3]}, "notes_on_the_results": {"doubts": ["The fastest channel, Rh(MeCp)(chd) → Rh(MeCp) + chd, needs a change of spin, so its real rate may be lower by many powers of ten.", "ωB97M-V's energy of Rh(MeCp)(chd) → Rh(MeCp) + chd is 52 kJ/mol below CCSD(T)'s 373 (both electronic), so the main value is unsure."]}}, "H2": {"fastest_at_400_°C": "H2 → 2 H", "log10 of a ceiling on the calculated channels' forward rate per second at 200, 300 and 400 °C": {"ωB97M-V": [-39.8, -31.6, -25.8], "PBE0-D3(BJ)": [-38.0, -30.1, -24.5], "r²SCAN-D4": [-39.4, -31.3, -25.6], "ωB97M(2)": [-39.8, -31.6, -25.8], "CCSD(T)": [-40.2, -31.9, -26.1]}}}}, "simulated_growth": {"about": "Simulated every 25 °C. Growth is the metal's atoms a nm² in the last cycle, and counts from 0.15. It's unlimited, as in chemical vapour deposition, if it's over 30 or if a dose of the precursor by itself still deposits over a quarter as much after 200 to 1,900 s of it, on the shared steps, which lack any traps or routes that this cycle's add. That deposit may then still be changing, by tenfold or more. What one reactant deposits otherwise is named at about that share, and etching is a net loss of the metal. Such rates assume an endless supply of gas. Self-limited growth needn't be saturated, since the cycle may clear the residues that stop a reactant by itself. A window is where growth is self-limited, the metal's share of the deposit is within 9 at.% of the film's, the precursor doesn't go on depositing with its residues, and no foreign solid is named. One is named only if it's favoured at the end of every dose (in unlimited growth, of the precursor's), among the elements and the incomplete set of compounds, nearly all binary, that were calculated. The face also has to hold over one atom a nm² of each of its foreign elements, even if only in whole ligands, so a solid may be favoured within a window too. Of several, the one that gains most for each of its atoms is named, though another may be more stable. Wherever growth passed those tests as self-limited, up to five cycles were also run with the precursor's dose 100 times as long, and likewise with that of any co-reactant with Al or Zn. The precursor's part of a deposit is its metal, and that co-reactant's is all the rest. Unless that part was then under 4.5 atoms a nm², or under 7.5 times the usual growth, whole runs followed with the dose 10 and 100 times as long, and one that swings gives its mean. A rise from one length to the next is steep if each usual dose's length adds over 0.15 atoms a nm², and over a quarter of the usual growth. Growth doesn't count as self-limited where that part passes 45 atoms a nm² (80 for the precursor on a metal, with a co-reactant of Si or B, or with one of Al or Zn where the precursor alone deposits under 0.15) with or after a steep rise, even if it then levels off. Where the hundredfold dose gave under 45, but over 13.5 and over 22.5 times the usual growth, a dose 1,000 times as long was run too, which counts only if its own rise is steep. All those runs start from the clean face, which a longer dose can poison sooner, so a rise can be missed. The amounts are given up to 400 °C, and not for the further runs. All four functionals put every checked deposition from a halide, a carbonyl or RuO4 too far uphill, by about half of its enthalpy's mean size, so a lack of growth, or etching, may be false even where they agree.", "doubt": "The precursor's carbon has no sink in the model's main runs, so any that stays shuts the face, and limits the growth by assumption. A lack of deposition by the precursor alone, or a window's upper end, is therefore no sign that it's stable. In the other limit, if its carbon can also become graphite with no barrier, which may be too easy, the precursor alone first goes on depositing at 375 °C in rev-vdW-DF2. Only bare C atoms and chains become graphite, so any other fragments can jam the face, and delay that by over 100 K.", "rev-vdW-DF2": {"outcomes": {"50 to 250 °C": "no growth of Rh, with solid C favoured", "275 °C": "no growth of Rh", "300 to 350 °C": "self-limited growth, with solid C favoured", "375 to 650 °C": "self-limited growth"}, "°C": [100, 150, 200, 250, 300, 350, 400], "Rh in a cycle": [0, 0, 0, 0, 0.17, 1.5, 1.7], "Rh from the precursor alone, with no sink for its carbon": [0, 0, 0, 0, 0, 0, 0], "Rh from the precursor alone, if its residues can form solids, and its carbon graphite, with no barrier": [0, 0, 0, 0, 0, 0, 2.4], "C left in broken ligands by its first dose": [17, 18, 19, 19, 19, 18, 18], "at_275_°C_where_the_cycles_give_no_growth": {"left_on_each_nm2": {"CCHCHCHC*": 3.8}, "most_limiting_step": "None was found within a few cycles, but making CCHCHCHC* → CHCHCHC* + C* ten times faster both ways helps later. Over the last 20 of 200 more cycles the mean growth is 0.00012 with that haste, and 1.5e-05 without. No other step was followed so long."}}, "r²SCAN+rVV10": {"outcomes": {"50 to 125 °C": "no growth of Rh, with solid C favoured", "150 to 175 °C": "no growth of Rh", "200 to 225 °C": "no growth of Rh, with solid C favoured", "250 to 275 °C": "no growth of Rh", "300 to 650 °C": "self-limited growth"}, "°C": [100, 150, 200, 250, 300, 350, 400], "Rh in a cycle": [0.054, 0, 0, 0, 0.15, 2.3, 2.1], "Rh from the precursor alone, with no sink for its carbon": [0, 0, 0, 0, 0, 0, 0], "Rh from the precursor alone, if its residues can form solids, and its carbon graphite, with no barrier": [0.013, 0, 0, 0, 0, 0, 2.7], "still_changing_in_the_last_cycle": "100 °C", "earlier_cycles_that_did_grow_where_the_last_doesn't,_if_ten_or_more": {"100 °C": 10}, "C left in broken ligands by its first dose": [18, 18, 19, 19, 19, 19, 19], "at_275_°C_where_the_cycles_give_no_growth": {"left_on_each_nm2": {"CCHCHCHC*": 3.8}, "most_limiting_step": "None was confirmed. Making CHCHCHC* → CHCHC* + CH* ten times faster both ways raises the growth a few cycles later from 2.7e-05 to 4.1e-05, the most of 2 tried that pile up no residue, but that gain fades. Over the last 20 of 200 more cycles the mean growth is 2e-06 with that haste, and 2.3e-06 without. No other step was followed so long."}}, "optB88-vdW": {"outcomes": {"50 to 250 °C": "no growth of Rh, with solid C favoured", "275 °C": "no growth of Rh", "300 °C": "no growth of Rh, with solid C favoured", "325 to 350 °C": "self-limited growth, with solid C favoured", "375 to 650 °C": "self-limited growth"}, "°C": [100, 150, 200, 250, 300, 350, 400], "Rh in a cycle": [0, 0, 0, 0, 0.14, 1.6, 1.9], "Rh from the precursor alone, with no sink for its carbon": [0, 0, 0, 0, 0, 0, 0], "Rh from the precursor alone, if its residues can form solids, and its carbon graphite, with no barrier": [0, 0, 0, 0, 0, 0.021, 2.7], "C left in broken ligands by its first dose": [16, 17, 19, 19, 19, 19, 18], "at_300_°C_where_the_cycles_give_no_growth": {"left_on_each_nm2": {"CCHCHCHC*": 3.6, "C*": 0.11}, "most_limiting_step": "CCHCHCHC* → CHCHCHC* + C*, in the dose and purge of H2. Its barrier on the bare face is 1.69 eV. Made ten times faster both ways, it raises the growth a few cycles later from 0.14 to 1.2, the most of 27 tried that pile up no residue. Over the last 20 of 200 more cycles the mean growth is 1.2 with that haste, and 0.14 without."}}, "RPBE": {"outcomes": {"50 to 650 °C": "no growth of Rh"}, "°C": [100, 150, 200, 250, 300, 350, 400], "Rh in a cycle": [0, 0, 0, 0, 0, 0, 0], "Rh from the precursor alone, with no sink for its carbon": [0, 0, 0, 0, 0, 0, 0], "Rh from the precursor alone, if its residues can form solids, and its carbon graphite, with no barrier": [0, 0, 0, 0, 0, 0, 0], "C left in broken ligands by its first dose": [0, 0, 0, 0, 0, 0, 0], "at_400_°C_where_the_cycles_give_no_growth": {"left_on_each_nm2": {}, "most_limiting_step": "Rh(MeCp)(chd)* → Rh(cyclo[C(CH2)CHCHCHCH])(chd)* + H*, in the dose and purge of Rh(MeCp)(chd). Its barrier on the bare face is 0.53 eV. Made ten times faster both ways, it raises the growth a few cycles later from 7.6e-07 to 5.6e-06, the most of 30 tried that pile up no residue. Over the last 20 of 200 more cycles the mean growth is 5.6e-06 with that haste, and 7.6e-07 without."}}, "rev-vdW-DF2, if every adsorbate crowds every other": {"50 to 325 °C": "no growth of Rh, with solid C favoured", "350 to 375 °C": "self-limited growth, with solid C favoured", "400 to 650 °C": "self-limited growth"}}, "one_simulated_cycle": {"about": "Cycle 3 of rev-vdW-DF2's simulation at 400 °C, on each nm². Only the largest amounts are given.", "doses": [{"dose": "Rh(MeCp)(chd)", "gases_given_off_less_taken_up": {"H2(g)": 6.7, "Rh(MeCp)(chd)(g)": -1.7, "C6H6(g)": 0.39, "chd(g)": 0.0058}, "left_after_its_purge": {"CCHCHC*": 2.4, "CCHCHCHC*": 1.7}}, {"dose": "H2", "gases_given_off_less_taken_up": {"H2(g)": -29, "CH4(g)": 16, "C2H4(g)": 0.43, "C6H6(g)": 0.24}, "left_after_its_purge": {"C*": 0.082}}]}, "simulated_window_up_to_400_°C": {"rev-vdW-DF2": "375 to 400 °C", "r²SCAN+rVV10": "300 to 400 °C", "optB88-vdW": "375 to 400 °C", "RPBE": "none", "agreement": "The functionals disagree on whether there is one.", "rev-vdW-DF2, if every adsorbate crowds every other": "400 °C", "what the precursor's own deposition leaves of each window if its carbon can also become graphite with no barrier": {"rev-vdW-DF2": "none", "r²SCAN+rVV10": "300 to 375 °C", "optB88-vdW": "none"}, "caveat": "Within rev-vdW-DF2's window, a long dose of the precursor by itself favours solid C. It might go on decomposing on that solid, which the model can't show, so a real window may end far lower.", "solids_within_a_cycle": "At 400 °C rev-vdW-DF2 favours solid C after Rh(MeCp)(chd), by 1.04 eV an atom. The model keeps such atoms on top, for another dose to remove, so a real film may be less pure, or that solid.", "self-limited growth, without the window's other conditions": {"rev-vdW-DF2": "300 to 400 °C", "r²SCAN+rVV10": "300 to 400 °C", "optB88-vdW": "325 to 400 °C", "RPBE": "none"}}}